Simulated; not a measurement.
{"formula": "C6H5Cu2N5", "space_group": "P2_1/c", "property": "self-trapping of a carrier as a small polaron", "of": {"carrier": "hole"}, "method": {"name": "r²SCAN+rVV10 supercell at one k-point, searched from several distortions in PBEsol, with the carrier's self-interaction avoided by taking its energy from an orbital of the distorted, neutral cell and its forces from a run with a twentieth of it, and corrected for the cell's size", "program": "VASP 6.6.1, with our DFT code for the permittivities, and pydefect 0.10.1 for the correction", "known_error": "In 34 cases in oxides and halides, of which only three were free holes, it agreed with measurement on whether a carrier traps itself."}, "notes": ["A starting distortion around a single atom was calculated for Cu and N, and for no other element.", "Only a few of the crystal's bonds and sites were distorted, so a trap elsewhere isn't ruled out.", "The remaining notes are on the crystal's structure and ground state.", "The gap in r²SCAN+rVV10 is typically 20 to 30% too narrow, by our tests."], "caution": "Some of these results are doubtful; see the notes after them.", "values": {"trapping_energy_eV": 0.0}, "structure": {"cell": {"a": 7.113, "b": 14.735, "c": 7.484, "beta": 92.36}, "sites": [["Cu", "4e", 0.0194, 0.0655, 0.0911], ["Cu", "4e", 0.4738, 0.0586, 0.6077], ["C", "4e", 0.0729, 0.7432, 0.9536], ["C", "4e", 0.1616, 0.0416, 0.8727], ["C", "4e", 0.1812, 0.6637, 0.935], ["C", "4e", 0.3242, 0.6731, 0.3616], ["C", "4e", 0.3388, 0.0466, 0.372], ["C", "4e", 0.4298, 0.7493, 0.8457], ["N", "4e", 0.1051, 0.239, 0.4923], ["N", "4e", 0.1456, 0.6749, 0.4137], ["N", "4e", 0.2089, 0.068, 0.2793], ["N", "4e", 0.2876, 0.0591, 0.7822], ["N", "4e", 0.3568, 0.6671, 0.8827], ["H", "4e", 0.1224, 0.5977, 0.9645], ["H", "4e", 0.1507, 0.1802, 0.4384], ["H", "4e", 0.1654, 0.2025, 0.9527], ["H", "4e", 0.382, 0.607, 0.3317], ["H", "4e", 0.4262, 0.2484, 0.1958]], "relaxed_in": "r²SCAN+rVV10", "starting_structure": "a measured one from the Crystallography Open Database"}, "ground_state": {"method": "r²SCAN+rVV10", "program": "our DFT code", "energy_above_hull_meV_per_atom": 219, "magnetic_order": "none"}, "notes_on_the_results": {"notes": ["The supercell has 144 atoms, and its images lie 10.1 Å apart. In that cell, at one mean-value k-point, away from Γ, VASP relaxed five starting distortions with PBEsol, and then with r²SCAN+rVV10 the lowest that stayed localised and the likeliest that didn't. In r²SCAN+rVV10, at that k-point, the undistorted cell's highest filled orbital is 81% on Cu, 11% on C and 9% on N, counting only what lies within spheres about the atoms.", "No self-trapped hole was found. Held on and around one Cu (one with 2 C and 2 N neighbours), it costs 0.02 eV more than a free hole at the valence-band top, and is on the verge of spreading out. So the trapping energy is given as 0, though that cost is within this method's error. A large polaron, wider than the cell, isn't ruled out.", "The remaining notes are on the crystal's structure and ground state.", "Its volume ends 7% smaller and its cell's c ends 7% shorter than in the measured structure from which it began."]}, "run_times": {"this_property": ["Our DFT code, r²SCAN single point, 2 runs (72 atoms): 12 s (12 k-points) and 21 s (48 k-points) on 16 vCPUs (AMD EPYC).", "Our DFT code, r²SCAN single point with band energies, 3 runs (72 atoms, 12 k-points): from 20 s (bands at 29 k-points) to 31 s (bands at 40 k-points) on 16 vCPUs (AMD EPYC), summing to 82 s.", "Our DFT code, r²SCAN DFPT Γ-point phonons, permittivity and Born charges with their ground state (72 atoms, 24 k-points, further k-points of its own for the field's response): 14 min on 16 vCPUs (Intel Xeon).", "pydefect, finite-size charge corrections, 4 runs: 4 to 6 s each on 4 vCPUs, summing to 21 s."]}}